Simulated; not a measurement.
{"formula": "PtSnS4", "space_group": "C2/m", "property": "spin–orbit splittings at the band edges", "method": {"name": "r²SCAN with spin–orbit coupling", "program": "dft", "known_error": "In our tests on 11 semiconductors with no atom heavier than tellurium, r²SCAN's split-off energies were typically 5% under the measured ones (in Carrier and Wei, arXiv:cond-mat/0403409), while its gaps are usually too narrow, and its spin splittings have had only one test against measurement (Sakano et al., arXiv:1205.3005)."}, "notes": ["The bands, and so the gap, were made self-consistent with spin–orbit coupling, with no atom moved.", "The crystal has an inversion, which with time reversal keeps every level twofold, so no band's spins are split.", "Coordinates of k are in the reciprocal axes of the conventional cell.", "The remaining notes are on the crystal's structure and ground state.", "The gap in r²SCAN+rVV10 is typically 20 to 30% too narrow, by our tests."], "structure": {"cell": {"a": 11.412, "b": 3.605, "c": 6.221, "beta": 100.86}, "sites": [["Pt", "2a", 0, 0, 0], ["Sn", "2d", 0, 0.5, 0.5], ["S", "4i", 0.1247, 0, 0.3552], ["S", "4i", 0.3841, 0, 0.1063]], "relaxed_in": "r²SCAN+rVV10", "starting_structure": "a calculated one from the Alexandria database"}, "values": {"r²SCAN_gap_without_the_coupling_eV": 1.41, "r²SCAN_gap_with_the_coupling_eV": 1.44, "valence_top_at": "Γ", "conduction_bottom_at": "near k = (0.58, 0.23, 0.21)", "valence_spin_splitting_meV": 0, "valence_spin_splitting_coefficient_α_eV_Å": 0, "conduction_spin_splitting_meV": 0, "conduction_spin_splitting_coefficient_α_eV_Å": 0}, "ground_state": {"method": "r²SCAN+rVV10", "program": "dft", "energy_above_hull_meV_per_atom": 3, "magnetic_order": "none"}, "notes_on_the_results": {"notes": ["Without the coupling, neither edge is a threefold level that lies clear of the other bands, so no split-off energy is given."]}, "run_times": {"this_property": ["r²SCAN single point, 2 runs (6 atoms): 7 s (80 k-points) and 14 s (300 k-points) on 4 vCPUs (AMD EPYC).", "r²SCAN single point with band energies, 3 runs (6 atoms, 80 k-points): from 10 s (bands at 15 k-points) to 16 s (bands at 142 k-points) on 4 vCPUs (AMD EPYC), summing to 38 s.", "r²SCAN+SOC single point with band energies (6 atoms, 80 k-points, with a search for the band edges over many further k-points): 8 s on 16 vCPUs (AMD EPYC).", "Together these used 6.1 vCPU-minutes."]}}